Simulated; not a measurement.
{"formula": "MnS", "space_group": "Fm-3m", "property": "the elastic constants, and the bulk, shear and Young's moduli", "method": {"name": "small strains, starting from the crystal as relaxed in PBE", "program": "our DFT code", "run_in": "PBE", "as_run": ["Our DFT code strained the relaxed crystal, in PBE."], "in_general": "The cell is strained slightly along each independent direction, its atoms are relaxed, and the elastic constants are read from the stresses, in the ground state's own method and magnetic order. The moduli are Hill's means for a dense polycrystal at 0 K. They say how a perfect crystal gives at first, and nothing of when it yields or breaks. Our DFT code, VASP or ABINIT gives the forces and stresses, and our own scripts fit the constants to them. Outside our DFT code they also relax the atoms, and they correct VASP's stress for its cutoff."}, "notes": ["Our DFT code strained the relaxed crystal, in PBE."], "structure": {"cell": {"a": 5.132}, "sites": [["Mn", "4a", 0, 0, 0], ["S", "4b", 0.5, 0.5, 0.5]], "relaxed_in": "PBE", "starting_structure": "a measured one from the Crystallography Open Database"}, "values": {"bulk_modulus_in_GPa": 77, "shear_modulus_in_GPa": 41, "Young's_modulus_in_GPa": 105}, "notes_on_the_results": {"notes": ["Elastic constants in GPa (atoms relaxed under strains of about 1%, averaged over magnetic domains): C₁₁ = 138, C₁₂ = 46.9, C₄₄ = 38.7.", "A polycrystal, by Hill's mean: bulk modulus 77.2 GPa, shear modulus 41.2 GPa, Young's modulus 105 GPa, Poisson's ratio 0.27."]}, "run_times": {"this_calculation": ["Our DFT code, PBE relaxation in a fixed cell for the elastic constants, 4 runs (4 atoms, 864 k-points, spin-polarised, 1 step): 4 to 7 s each on 16 vCPUs, summing to 20 s.", "Our DFT code, PBE relaxation in a fixed cell for the elastic constants (4 atoms, 864 k-points, spin-polarised, 1 step): 7 s on 4 vCPUs (AMD EPYC).", "Together these used 5.8 vCPU-minutes."]}}